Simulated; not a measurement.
{"material": "amorphous Si₆₅N₂₅H₁₀ at 2.596 g/cm³", "nominal_atomic_percent": {"H": 10.0, "N": 25.0, "Si": 65.0}, "how_its_cells_were_made": "Learned potentials (NEPs) cooled 6 melts of about 108 atoms (starting temperature 3200 to 3500 K) at 7 to 7.7 K/ps, at the stated density. Of several coolings of each, the amorphous one of lowest energy was annealed by the learned potential PET-MAD. The amorphous ones were 6 from NEP89. VASP, in r²SCAN+rVV10 without spin, then relaxed each glass's atoms at 0 K. Springs hindered gas molecules from forming while it was hot. The density is an input. So fast a quench leaves far more dangling bonds than a real film has, and the composition may really crystallise or unmix.", "cell": "Number 3 of 6. One cell's values scatter about the glass's.", "atoms_in_the_cell": {"H": 11, "N": 27, "Si": 70}, "structure": {"method": "A learned potential's quench, last relaxed in r²SCAN+rVV10 by our DFT code.", "cubic_cell_side_angstrom": 11.464, "positions_angstrom": {"H": [[10.29, 10.95, 5.42], [4.83, 9.39, 2.02], [8.8, 7.17, 8.8], [11.06, 1.03, 10.83], [9.25, 4.99, 6.56], [7.38, 2.86, 2.35], [7.91, 0.83, 11.36], [10.9, 3.99, 7.93], [10.16, 8.52, 10.21], [6.32, 5.4, 10.04], [10.68, 5.96, 0.31]], "N": [[7.52, 3.41, 11.35], [8.59, 4.35, 9.01], [7.77, 0.43, 2.64], [8.44, 11.28, 7.12], [6.2, 2.0, 4.56], [6.95, 5.95, 7.54], [5.48, 3.77, 8.75], [1.62, 2.99, 2.87], [0.23, 1.71, 5.96], [7.6, 8.65, 7.11], [3.18, 2.19, 5.0], [6.57, 7.96, 9.67], [7.29, 3.23, 6.84], [10.75, 0.92, 3.38], [10.59, 3.71, 4.12], [7.99, 10.11, 4.71], [9.58, 2.05, 1.22], [9.08, 4.78, 1.97], [9.93, 1.72, 8.48], [5.07, 1.46, 7.09], [1.58, 4.63, 5.17], [8.18, 6.25, 11.25], [10.73, 3.63, 10.51], [8.9, 1.66, 5.12], [8.74, 10.52, 9.41], [7.81, 4.21, 4.33], [7.18, 1.55, 9.08]], "Si": [[7.43, 7.41, 8.27], [4.9, 0.83, 11.41], [8.77, 9.74, 7.81], [6.82, 8.45, 1.99], [3.41, 8.86, 1.78], [4.0, 7.22, 7.9], [4.07, 3.91, 9.8], [10.96, 2.28, 0.16], [0.65, 8.46, 1.73], [9.32, 6.22, 1.05], [6.96, 1.81, 10.78], [1.83, 5.11, 0.5], [1.07, 6.21, 2.38], [4.52, 4.77, 2.48], [6.02, 7.46, 4.01], [3.7, 7.64, 11.3], [8.08, 4.67, 7.41], [5.34, 5.3, 7.75], [1.71, 0.98, 5.26], [9.31, 4.83, 3.73], [3.12, 9.38, 4.85], [10.88, 8.68, 7.58], [7.62, 4.85, 10.37], [7.06, 10.4, 3.27], [2.4, 4.01, 8.21], [11.44, 1.19, 7.69], [4.84, 1.3, 5.38], [4.92, 8.51, 9.58], [10.51, 2.06, 4.68], [8.46, 3.32, 1.32], [2.51, 10.75, 6.64], [9.15, 9.5, 10.77], [8.57, 0.63, 8.62], [9.16, 8.16, 2.3], [3.28, 6.8, 3.07], [2.16, 11.01, 1.36], [4.16, 0.78, 2.14], [6.41, 1.54, 2.86], [0.74, 10.5, 8.18], [1.9, 6.24, 8.08], [4.75, 5.0, 5.58], [6.23, 2.45, 7.94], [3.31, 2.74, 3.19], [6.35, 5.15, 3.95], [1.61, 6.29, 5.78], [8.88, 11.39, 5.5], [11.39, 7.84, 5.43], [9.44, 7.15, 4.39], [9.49, 0.6, 2.21], [0.81, 0.06, 3.33], [7.58, 2.76, 5.24], [4.23, 10.71, 9.83], [3.79, 7.2, 5.37], [1.46, 8.18, 10.93], [0.95, 9.3, 3.93], [0.07, 5.19, 10.51], [1.92, 1.88, 8.9], [1.48, 2.91, 1.11], [3.79, 0.62, 8.01], [4.12, 5.36, 0.16], [3.04, 2.12, 10.98], [10.26, 9.99, 1.29], [2.9, 3.77, 5.91], [7.69, 8.48, 5.35], [4.76, 10.87, 4.02], [0.15, 7.15, 9.24], [10.01, 3.39, 8.96], [0.74, 4.29, 3.71], [7.46, 7.89, 11.17], [1.9, 10.43, 10.38]]}}, "density": {"method": "It's an input.", "g_per_cm3": 2.6}, "pressure": {"method": "The static pressure at that density, in r²SCAN+rVV10 by our DFT code.", "known_error": "It was within 1.5 GPa of VASP's in 19 films. It depends on the quench, and isn't a prediction of a deposited film's stress.", "gpa": 1.8}, "thermal_conductivity": {"method": "Calculated by the harmonic theory of Allen and Feldman, in r²SCAN+rVV10 without spin, by our plane-wave PAW DFT code. That relaxed the cell's atoms again at its volume, to 0.003 eV/Å, and found its force constants by perturbation theory, at 500 eV and the k-point (¼, ¼, ¼). They were interpolated to 4×4×4 wavevectors. The long-ranged forces of the Born charges are left out in this cell, where the filled and empty levels at that k-point, which may be a defect's, lie within 0.5 eV, and the levels there are smeared by 0.05 eV. A mode's diffusivity sums its couplings to the others by the heat flux, and we gave that sum's delta function a Gaussian's standard deviation of 1.3 meV, which is four spacings of the lower half of the modes. The modes have Bose–Einstein statistics, and the structure is frozen at every temperature. Anharmonicity, the long free paths of sound waves, any electrons' heat and a film's interfaces are left out.", "known_error": "It failed its check, and can read far too low. For 17 films of silicon nitride, silicon and carbon at room temperature, it gave a median 0.7 of the measured value, and 0.4 to 1.0 for eight in ten. It told them apart no better than one constant does. Hydrogenated silicon came out at a third of the measured value, and a bulk diamond-like carbon at under a tenth. Three carbon films read 0.8 to 1.5 at room temperature, and 0.4 to 0.9 at 100 K.", "cautions": ["Some of these results are doubtful; see the notes after them."], "at_300_k_w_per_m_k": 0.847, "along_x_y_and_z_at_300_k_w_per_m_k": [0.73, 0.888, 0.922], "by_temperature_w_per_m_k": {"100 K": 0.433, "150 K": 0.613, "200 K": 0.726, "250 K": 0.799, "300 K": 0.847, "400 K": 0.904, "500 K": 0.934, "600 K": 0.952}, "notes_on_the_results": {"cautions": ["In this cell, halving or doubling the Gaussian changes the value at 100 K by 13%."]}}, "run_times": ["r²SCAN+rVV10 relaxation, perturbation theory and Allen–Feldman sums in our DFT code (108 atoms): 604 s on 16 vCPUs (AMD EPYC)."]}